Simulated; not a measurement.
{"series": "A molecule breaks one of a surface atom's bonds (the etchant: HX; the proton's relay: none; the surface: α-cristobalite SiO₂(101) with 4.9 X per nm²; the site: 1; the bond: to *O (a back bond); the atom's end groups: X; the atom's bonds to the solid: 3)", "what_changes": "the halogen X", "about": "These values are gathered from the members' own records, and the series may have further members that aren't given here. A pair of members is compared in the methods that have both. The methods disagree on it if two put it in opposite orders, each by more than any stated margin, and it's otherwise too close to tell if one is within that margin. Signs are counted likewise. A percentage is null where the mean size is within the margin. Agreement between methods doesn't show that they're right.", "quantities": [{"quantity": "the barrier from the lowest earlier minimum on the surface to the saddle, in eV", "methods_and_checks": ["Plane-wave PAW DFT on slabs in VASP 6.6.1, with no zero-point terms. A learned potential proposed the structures, r²SCAN+rVV10 converged them, and any other method is a single point on those. Where 17 saddles from the same search were set against experiments, mostly for small molecules on silicon and metals, r²SCAN+rVV10's energy from the gas was off by 0.38 eV on average (70% of their mean size), and too low in 16. Against seven measured activation energies of eliminations from silanes, halodisilanes and germanes in the gas, r²SCAN+rVV10 with zero-point terms was off by 0.18 eV on average (8%), and missed our mark on the changes between like reactions (0.28 eV off, or about 100% of their mean size). On those molecules ωB97M-V (7%) and CCSD(T) (5%) met our marks. The highest step of one atom's removal didn't predict the measured activation energies of eight whole etches of Si and SiO₂, and missed our mark. Three of those, all by halogens or their atoms, had a stage for which no path to a stable product was found, and the other five were off by 0.8 eV on average (about 80%). These checks, and any counts of repeated searches, are from calculations in our DFT code, another code. The quickest 26 of 28 steps that were searched afresh in both codes had the same sort of outcome, though in one a search found only a part of the path. Their r²SCAN+rVV10 barriers and other energies differed by a mean 0.018 eV (under 2%), and by at most 0.05 eV but for two reaction energies (0.13 and 0.28 eV), whose searches probably found different products. The other 2 weren't compared. RPBE has no dispersion term, so can put a state that dispersion binds, as it does a large adsorbed molecule, far too high. The methods' agreement is therefore also counted without it. A value “on a cluster” is a hybrid's on the slab, corrected to the named method on a cluster that is cut from it, and so isn't independent of that hybrid's."], "members": [{"member": "F", "r²SCAN+rVV10": 1.17, "CCSD(T) on a cluster": 1.35, "HSE06-D3(BJ)": 1.21, "rev-vdW-DF2": 1.09, "RPBE": 1.19, "ωB97M-V on a cluster": 1.24}, {"member": "Cl", "r²SCAN+rVV10": 1.61, "CCSD(T) on a cluster": 1.82, "HSE06-D3(BJ)": 1.65, "rev-vdW-DF2": 1.5, "RPBE": 1.71, "ωB97M-V on a cluster": 1.7}], "agreement": {"margin": 0.03, "all methods but CCSD(T) on a cluster and RPBE and ωB97M-V on a cluster": {"on_each_member's_sign": {"agree": 2, "disagree": 0}, "on_each_pair's_order": {"agree": 1, "disagree": 0}}, "all methods": {"on_each_member's_sign": {"agree": 2, "disagree": 0}, "on_each_pair's_order": {"agree": 1, "disagree": 0}}, "HSE06-D3(BJ) against r²SCAN+rVV10": {"on_each_member's_sign": {"agree": 2, "disagree": 0}, "on_each_pair's_order": {"agree": 1, "disagree": 0}, "mean_difference": 0.04, "mean_absolute_difference_as_percent_of_the_mean_size": 2.9, "mean_absolute_difference_in_changes_between_members_as_percent_of_their_mean_size": 0.0}, "rev-vdW-DF2 against r²SCAN+rVV10": {"on_each_member's_sign": {"agree": 2, "disagree": 0}, "on_each_pair's_order": {"agree": 1, "disagree": 0}, "mean_difference": -0.095, "mean_absolute_difference_as_percent_of_the_mean_size": 6.8, "mean_absolute_difference_in_changes_between_members_as_percent_of_their_mean_size": 6.8}, "CCSD(T) on a cluster against r²SCAN+rVV10": {"on_each_member's_sign": {"agree": 2, "disagree": 0}, "on_each_pair's_order": {"agree": 1, "disagree": 0}, "mean_difference": 0.195, "mean_absolute_difference_as_percent_of_the_mean_size": 14.0, "mean_absolute_difference_in_changes_between_members_as_percent_of_their_mean_size": 6.8}, "RPBE against r²SCAN+rVV10": {"on_each_member's_sign": {"agree": 2, "disagree": 0}, "on_each_pair's_order": {"agree": 1, "disagree": 0}, "mean_difference": 0.06, "mean_absolute_difference_as_percent_of_the_mean_size": 4.3, "mean_absolute_difference_in_changes_between_members_as_percent_of_their_mean_size": 18.2}, "ωB97M-V on a cluster against r²SCAN+rVV10": {"on_each_member's_sign": {"agree": 2, "disagree": 0}, "on_each_pair's_order": {"agree": 1, "disagree": 0}, "mean_difference": 0.08, "mean_absolute_difference_as_percent_of_the_mean_size": 5.8, "mean_absolute_difference_in_changes_between_members_as_percent_of_their_mean_size": 4.5}}}, {"quantity": "the largest rise on the whole way from the reactants to the products, any desorption included, in eV", "methods_and_checks": ["Plane-wave PAW DFT on slabs in VASP 6.6.1, with no zero-point terms. A learned potential proposed the structures, r²SCAN+rVV10 converged them, and any other method is a single point on those. Where 17 saddles from the same search were set against experiments, mostly for small molecules on silicon and metals, r²SCAN+rVV10's energy from the gas was off by 0.38 eV on average (70% of their mean size), and too low in 16. Against seven measured activation energies of eliminations from silanes, halodisilanes and germanes in the gas, r²SCAN+rVV10 with zero-point terms was off by 0.18 eV on average (8%), and missed our mark on the changes between like reactions (0.28 eV off, or about 100% of their mean size). On those molecules ωB97M-V (7%) and CCSD(T) (5%) met our marks. The highest step of one atom's removal didn't predict the measured activation energies of eight whole etches of Si and SiO₂, and missed our mark. Three of those, all by halogens or their atoms, had a stage for which no path to a stable product was found, and the other five were off by 0.8 eV on average (about 80%). These checks, and any counts of repeated searches, are from calculations in our DFT code, another code. The quickest 26 of 28 steps that were searched afresh in both codes had the same sort of outcome, though in one a search found only a part of the path. Their r²SCAN+rVV10 barriers and other energies differed by a mean 0.018 eV (under 2%), and by at most 0.05 eV but for two reaction energies (0.13 and 0.28 eV), whose searches probably found different products. The other 2 weren't compared. RPBE has no dispersion term, so can put a state that dispersion binds, as it does a large adsorbed molecule, far too high. The methods' agreement is therefore also counted without it. A value “on a cluster” is a hybrid's on the slab, corrected to the named method on a cluster that is cut from it, and so isn't independent of that hybrid's."], "members": [{"member": "F", "r²SCAN+rVV10": 1.17, "CCSD(T) on a cluster": 1.35, "HSE06-D3(BJ)": 1.21, "rev-vdW-DF2": 1.09, "RPBE": 1.28, "ωB97M-V on a cluster": 1.24}, {"member": "Cl", "r²SCAN+rVV10": 1.61, "CCSD(T) on a cluster": 1.82, "HSE06-D3(BJ)": 1.65, "rev-vdW-DF2": 1.5, "RPBE": 1.92, "ωB97M-V on a cluster": 1.7}], "agreement": {"margin": 0.03, "all methods but CCSD(T) on a cluster and RPBE and ωB97M-V on a cluster": {"on_each_member's_sign": {"agree": 2, "disagree": 0}, "on_each_pair's_order": {"agree": 1, "disagree": 0}}, "all methods": {"on_each_member's_sign": {"agree": 2, "disagree": 0}, "on_each_pair's_order": {"agree": 1, "disagree": 0}}, "HSE06-D3(BJ) against r²SCAN+rVV10": {"on_each_member's_sign": {"agree": 2, "disagree": 0}, "on_each_pair's_order": {"agree": 1, "disagree": 0}, "mean_difference": 0.04, "mean_absolute_difference_as_percent_of_the_mean_size": 2.9, "mean_absolute_difference_in_changes_between_members_as_percent_of_their_mean_size": 0.0}, "rev-vdW-DF2 against r²SCAN+rVV10": {"on_each_member's_sign": {"agree": 2, "disagree": 0}, "on_each_pair's_order": {"agree": 1, "disagree": 0}, "mean_difference": -0.095, "mean_absolute_difference_as_percent_of_the_mean_size": 6.8, "mean_absolute_difference_in_changes_between_members_as_percent_of_their_mean_size": 6.8}, "CCSD(T) on a cluster against r²SCAN+rVV10": {"on_each_member's_sign": {"agree": 2, "disagree": 0}, "on_each_pair's_order": {"agree": 1, "disagree": 0}, "mean_difference": 0.195, "mean_absolute_difference_as_percent_of_the_mean_size": 14.0, "mean_absolute_difference_in_changes_between_members_as_percent_of_their_mean_size": 6.8}, "RPBE against r²SCAN+rVV10": {"on_each_member's_sign": {"agree": 2, "disagree": 0}, "on_each_pair's_order": {"agree": 1, "disagree": 0}, "mean_difference": 0.21, "mean_absolute_difference_as_percent_of_the_mean_size": 15.1, "mean_absolute_difference_in_changes_between_members_as_percent_of_their_mean_size": 45.5}, "ωB97M-V on a cluster against r²SCAN+rVV10": {"on_each_member's_sign": {"agree": 2, "disagree": 0}, "on_each_pair's_order": {"agree": 1, "disagree": 0}, "mean_difference": 0.08, "mean_absolute_difference_as_percent_of_the_mean_size": 5.8, "mean_absolute_difference_in_changes_between_members_as_percent_of_their_mean_size": 4.5}}}, {"quantity": "the saddle's energy from the gas, in eV", "methods_and_checks": ["Plane-wave PAW DFT on slabs in VASP 6.6.1, with no zero-point terms. A learned potential proposed the structures, r²SCAN+rVV10 converged them, and any other method is a single point on those. Where 17 saddles from the same search were set against experiments, mostly for small molecules on silicon and metals, r²SCAN+rVV10's energy from the gas was off by 0.38 eV on average (70% of their mean size), and too low in 16. Against seven measured activation energies of eliminations from silanes, halodisilanes and germanes in the gas, r²SCAN+rVV10 with zero-point terms was off by 0.18 eV on average (8%), and missed our mark on the changes between like reactions (0.28 eV off, or about 100% of their mean size). On those molecules ωB97M-V (7%) and CCSD(T) (5%) met our marks. The highest step of one atom's removal didn't predict the measured activation energies of eight whole etches of Si and SiO₂, and missed our mark. Three of those, all by halogens or their atoms, had a stage for which no path to a stable product was found, and the other five were off by 0.8 eV on average (about 80%). These checks, and any counts of repeated searches, are from calculations in our DFT code, another code. The quickest 26 of 28 steps that were searched afresh in both codes had the same sort of outcome, though in one a search found only a part of the path. Their r²SCAN+rVV10 barriers and other energies differed by a mean 0.018 eV (under 2%), and by at most 0.05 eV but for two reaction energies (0.13 and 0.28 eV), whose searches probably found different products. The other 2 weren't compared. RPBE has no dispersion term, so can put a state that dispersion binds, as it does a large adsorbed molecule, far too high. The methods' agreement is therefore also counted without it. A value “on a cluster” is a hybrid's on the slab, corrected to the named method on a cluster that is cut from it, and so isn't independent of that hybrid's."], "members": [{"member": "F", "r²SCAN+rVV10": 0.9, "CCSD(T) on a cluster": 1.19, "HSE06-D3(BJ)": 1.05, "rev-vdW-DF2": 0.9, "RPBE": 1.28, "ωB97M-V on a cluster": 1.06}, {"member": "Cl", "r²SCAN+rVV10": 1.42, "CCSD(T) on a cluster": 1.65, "HSE06-D3(BJ)": 1.46, "rev-vdW-DF2": 1.33, "RPBE": 1.92, "ωB97M-V on a cluster": 1.51}], "agreement": {"margin": 0.03, "all methods but CCSD(T) on a cluster and RPBE and ωB97M-V on a cluster": {"on_each_member's_sign": {"agree": 2, "disagree": 0}, "on_each_pair's_order": {"agree": 1, "disagree": 0}}, "all methods": {"on_each_member's_sign": {"agree": 2, "disagree": 0}, "on_each_pair's_order": {"agree": 1, "disagree": 0}}, "HSE06-D3(BJ) against r²SCAN+rVV10": {"on_each_member's_sign": {"agree": 2, "disagree": 0}, "on_each_pair's_order": {"agree": 1, "disagree": 0}, "mean_difference": 0.095, "mean_absolute_difference_as_percent_of_the_mean_size": 8.2, "mean_absolute_difference_in_changes_between_members_as_percent_of_their_mean_size": 21.2}, "rev-vdW-DF2 against r²SCAN+rVV10": {"on_each_member's_sign": {"agree": 2, "disagree": 0}, "on_each_pair's_order": {"agree": 1, "disagree": 0}, "mean_difference": -0.045, "mean_absolute_difference_as_percent_of_the_mean_size": 3.9, "mean_absolute_difference_in_changes_between_members_as_percent_of_their_mean_size": 17.3}, "CCSD(T) on a cluster against r²SCAN+rVV10": {"on_each_member's_sign": {"agree": 2, "disagree": 0}, "on_each_pair's_order": {"agree": 1, "disagree": 0}, "mean_difference": 0.26, "mean_absolute_difference_as_percent_of_the_mean_size": 22.4, "mean_absolute_difference_in_changes_between_members_as_percent_of_their_mean_size": 11.5}, "RPBE against r²SCAN+rVV10": {"on_each_member's_sign": {"agree": 2, "disagree": 0}, "on_each_pair's_order": {"agree": 1, "disagree": 0}, "mean_difference": 0.44, "mean_absolute_difference_as_percent_of_the_mean_size": 37.9, "mean_absolute_difference_in_changes_between_members_as_percent_of_their_mean_size": 23.1}, "ωB97M-V on a cluster against r²SCAN+rVV10": {"on_each_member's_sign": {"agree": 2, "disagree": 0}, "on_each_pair's_order": {"agree": 1, "disagree": 0}, "mean_difference": 0.125, "mean_absolute_difference_as_percent_of_the_mean_size": 10.8, "mean_absolute_difference_in_changes_between_members_as_percent_of_their_mean_size": 13.5}}}, {"quantity": "the adsorption energy, in eV", "methods_and_checks": ["Plane-wave PAW DFT on slabs in VASP 6.6.1, with no zero-point terms. A learned potential proposed the structures, r²SCAN+rVV10 converged them, and any other method is a single point on those. Where 17 saddles from the same search were set against experiments, mostly for small molecules on silicon and metals, r²SCAN+rVV10's energy from the gas was off by 0.38 eV on average (70% of their mean size), and too low in 16. Against seven measured activation energies of eliminations from silanes, halodisilanes and germanes in the gas, r²SCAN+rVV10 with zero-point terms was off by 0.18 eV on average (8%), and missed our mark on the changes between like reactions (0.28 eV off, or about 100% of their mean size). On those molecules ωB97M-V (7%) and CCSD(T) (5%) met our marks. The highest step of one atom's removal didn't predict the measured activation energies of eight whole etches of Si and SiO₂, and missed our mark. Three of those, all by halogens or their atoms, had a stage for which no path to a stable product was found, and the other five were off by 0.8 eV on average (about 80%). These checks, and any counts of repeated searches, are from calculations in our DFT code, another code. The quickest 26 of 28 steps that were searched afresh in both codes had the same sort of outcome, though in one a search found only a part of the path. Their r²SCAN+rVV10 barriers and other energies differed by a mean 0.018 eV (under 2%), and by at most 0.05 eV but for two reaction energies (0.13 and 0.28 eV), whose searches probably found different products. The other 2 weren't compared. RPBE has no dispersion term, so can put a state that dispersion binds, as it does a large adsorbed molecule, far too high. The methods' agreement is therefore also counted without it. A value “on a cluster” is a hybrid's on the slab, corrected to the named method on a cluster that is cut from it, and so isn't independent of that hybrid's."], "members": [{"member": "F", "r²SCAN+rVV10": -0.27, "CCSD(T) on a cluster": -0.16, "HSE06-D3(BJ)": -0.16, "rev-vdW-DF2": -0.19, "RPBE": 0.09, "ωB97M-V on a cluster": -0.18}, {"member": "Cl", "r²SCAN+rVV10": -0.19, "CCSD(T) on a cluster": -0.17, "HSE06-D3(BJ)": -0.19, "rev-vdW-DF2": -0.17, "RPBE": 0.22, "ωB97M-V on a cluster": -0.19}], "agreement": {"margin": 0.03, "all methods but CCSD(T) on a cluster and RPBE and ωB97M-V on a cluster": {"on_each_member's_sign": {"agree": 2, "disagree": 0}, "on_each_pair's_order": {"agree": 0, "disagree": 0, "too_close_to_tell": 1}}, "all methods": {"on_each_member's_sign": {"agree": 0, "disagree": 2}, "on_each_pair's_order": {"agree": 0, "disagree": 0, "too_close_to_tell": 1}}, "HSE06-D3(BJ) against r²SCAN+rVV10": {"on_each_member's_sign": {"agree": 2, "disagree": 0}, "on_each_pair's_order": {"agree": 0, "disagree": 0, "too_close_to_tell": 1}, "mean_difference": 0.055, "mean_absolute_difference_as_percent_of_the_mean_size": 23.9, "mean_absolute_difference_in_changes_between_members_as_percent_of_their_mean_size": 137.5}, "rev-vdW-DF2 against r²SCAN+rVV10": {"on_each_member's_sign": {"agree": 2, "disagree": 0}, "on_each_pair's_order": {"agree": 0, "disagree": 0, "too_close_to_tell": 1}, "mean_difference": 0.05, "mean_absolute_difference_as_percent_of_the_mean_size": 21.7, "mean_absolute_difference_in_changes_between_members_as_percent_of_their_mean_size": 75.0}, "CCSD(T) on a cluster against r²SCAN+rVV10": {"on_each_member's_sign": {"agree": 2, "disagree": 0}, "on_each_pair's_order": {"agree": 0, "disagree": 0, "too_close_to_tell": 1}, "mean_difference": 0.065, "mean_absolute_difference_as_percent_of_the_mean_size": 28.3, "mean_absolute_difference_in_changes_between_members_as_percent_of_their_mean_size": 112.5}, "RPBE against r²SCAN+rVV10": {"on_each_member's_sign": {"agree": 0, "disagree": 2}, "on_each_pair's_order": {"agree": 1, "disagree": 0}, "mean_difference": 0.385, "mean_absolute_difference_as_percent_of_the_mean_size": 167.4, "mean_absolute_difference_in_changes_between_members_as_percent_of_their_mean_size": 62.5}, "ωB97M-V on a cluster against r²SCAN+rVV10": {"on_each_member's_sign": {"agree": 2, "disagree": 0}, "on_each_pair's_order": {"agree": 0, "disagree": 0, "too_close_to_tell": 1}, "mean_difference": 0.045, "mean_absolute_difference_as_percent_of_the_mean_size": 19.6, "mean_absolute_difference_in_changes_between_members_as_percent_of_their_mean_size": 112.5}}}, {"quantity": "the reaction energy, in eV", "methods_and_checks": ["Plane-wave PAW DFT on slabs in VASP 6.6.1, with no zero-point terms. A learned potential proposed the structures, r²SCAN+rVV10 converged them, and any other method is a single point on those. Where 17 saddles from the same search were set against experiments, mostly for small molecules on silicon and metals, r²SCAN+rVV10's energy from the gas was off by 0.38 eV on average (70% of their mean size), and too low in 16. Against seven measured activation energies of eliminations from silanes, halodisilanes and germanes in the gas, r²SCAN+rVV10 with zero-point terms was off by 0.18 eV on average (8%), and missed our mark on the changes between like reactions (0.28 eV off, or about 100% of their mean size). On those molecules ωB97M-V (7%) and CCSD(T) (5%) met our marks. The highest step of one atom's removal didn't predict the measured activation energies of eight whole etches of Si and SiO₂, and missed our mark. Three of those, all by halogens or their atoms, had a stage for which no path to a stable product was found, and the other five were off by 0.8 eV on average (about 80%). These checks, and any counts of repeated searches, are from calculations in our DFT code, another code. The quickest 26 of 28 steps that were searched afresh in both codes had the same sort of outcome, though in one a search found only a part of the path. Their r²SCAN+rVV10 barriers and other energies differed by a mean 0.018 eV (under 2%), and by at most 0.05 eV but for two reaction energies (0.13 and 0.28 eV), whose searches probably found different products. The other 2 weren't compared. RPBE has no dispersion term, so can put a state that dispersion binds, as it does a large adsorbed molecule, far too high. The methods' agreement is therefore also counted without it. A value “on a cluster” is a hybrid's on the slab, corrected to the named method on a cluster that is cut from it, and so isn't independent of that hybrid's."], "members": [{"member": "F", "note": "It's to the lowest product found, which is at another bond or site than the path. The path's own is +0.03 eV in r²SCAN+rVV10.", "r²SCAN+rVV10": -0.4, "HSE06-D3(BJ)": -0.25, "rev-vdW-DF2": -0.3, "RPBE": -0.03}, {"member": "Cl", "note": "It's to the lowest product found, which is at another bond or site than the path. The path's own is +0.79 eV in r²SCAN+rVV10.", "r²SCAN+rVV10": 0.19, "HSE06-D3(BJ)": 0.25, "rev-vdW-DF2": 0.2, "RPBE": 0.73}], "agreement": {"margin": 0.03, "all methods but RPBE": {"on_each_member's_sign": {"agree": 2, "disagree": 0}, "on_each_pair's_order": {"agree": 1, "disagree": 0}}, "all methods": {"on_each_member's_sign": {"agree": 1, "disagree": 0, "too_close_to_tell": 1}, "on_each_pair's_order": {"agree": 1, "disagree": 0}}, "HSE06-D3(BJ) against r²SCAN+rVV10": {"on_each_member's_sign": {"agree": 2, "disagree": 0}, "on_each_pair's_order": {"agree": 1, "disagree": 0}, "mean_difference": 0.105, "mean_absolute_difference_as_percent_of_the_mean_size": 35.6, "mean_absolute_difference_in_changes_between_members_as_percent_of_their_mean_size": 15.3}, "rev-vdW-DF2 against r²SCAN+rVV10": {"on_each_member's_sign": {"agree": 2, "disagree": 0}, "on_each_pair's_order": {"agree": 1, "disagree": 0}, "mean_difference": 0.055, "mean_absolute_difference_as_percent_of_the_mean_size": 18.6, "mean_absolute_difference_in_changes_between_members_as_percent_of_their_mean_size": 15.3}, "RPBE against r²SCAN+rVV10": {"on_each_member's_sign": {"agree": 1, "disagree": 0, "too_close_to_tell": 1}, "on_each_pair's_order": {"agree": 1, "disagree": 0}, "mean_difference": 0.455, "mean_absolute_difference_as_percent_of_the_mean_size": 154.2, "mean_absolute_difference_in_changes_between_members_as_percent_of_their_mean_size": 28.8}}}]}